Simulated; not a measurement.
{"formula": "CaHfIrO6", "space_group": "P-31c", "property": "infrared spectrum", "method": {"name": "r²SCAN, from the harmonic vibrations at Γ and the Born charges, with those charges from Berry phases, and with the electronic permittivity in HSE06", "program": "dft", "known_error": "In our tests of r²SCAN on 200 measured infrared and Raman lines of 41 crystals, half of the frequencies were within 1.6% and nine in ten within 7%, soft ones worst, but no intensity was compared with a measurement; none of those tests was on a magnet."}, "notes": ["In our tests HSE06's electronic permittivity was 5% below the measured one in MnO, and 7 to 25% below PBEsol+U's in four oxides.", "By symmetry, the optical modes are 3A1g + 8Eg, seen in Raman spectra alone; 5A2u + 9Eu, seen in infrared spectra alone; and 4A1u + 5A2g, seen in neither.", "Only a few kinds of bond are examined in naming a mode's motion, so it may also stretch others.", "The magnetic order has less symmetry than the atoms, and the modes are averaged over its domains, so any splitting that it causes is left out.", "The lines are at their harmonic, transverse frequencies. Stability away from Γ wasn't calculated. Intensities are areas, averaged over directions and for a mole of the formula as it's written. A relative one has the largest as 100, and is null where symmetry forbids the line. Brackets give the direction of the field that is absorbed. Only the main shares of the kinetic energy are given.", "The values leave out spin–orbit coupling.", "The remaining notes are on the crystal's structure and ground state.", "With spin–orbit coupling a gap in r²SCAN is usually too narrow, so it needn't be nearer the real one than the gap without.", "The magnetic orders were compared without spin–orbit coupling, which is strong on Ir, and can change which is lowest.", "r²SCAN can choose the wrong magnetic order, or give one to a crystal that really has none."], "caution": "The crystal's structure or ground state is in some doubt; see the notes after the results.", "structure": {"cell": {"a": 5.295, "c": 9.89}, "sites": [["Ca", "2b", 0, 0, 0], ["Hf", "2c", "1/3", "2/3", 0.25], ["Ir", "2d", "2/3", "1/3", 0.25], ["O", "12i", 0.0209, 0.3739, 0.6412]], "relaxed_in": "r²SCAN", "starting_structure": "a calculated one from the Alexandria database"}, "values": {"infrared_active_lines": 14, "strongest_line_cm-1": 422, "its_intensity_km_per_mol": 4802, "total_intensity_km_per_mol": 10465, "highest_polar_longitudinal_frequency_cm-1": 717, "lines": [{"frequency_cm-1": 61, "symmetry": "Eg", "relative_intensity": null, "raman_active": true, "kinetic_energy": "Hf 44%, Ir 39%, O 17%"}, {"frequency_cm-1": 64, "symmetry": "A2g", "relative_intensity": null, "raman_active": false, "kinetic_energy": "Hf 84%"}, {"frequency_cm-1": 71, "symmetry": "A2u (∥ c)", "relative_intensity": 0, "raman_active": false, "kinetic_energy": "Hf 57%, Ir 36%"}, {"frequency_cm-1": 85, "symmetry": "A2g", "relative_intensity": null, "raman_active": false, "kinetic_energy": "Ir 65%, O 22%"}, {"frequency_cm-1": 161, "symmetry": "Eu (⊥ c)", "relative_intensity": 11, "raman_active": false, "kinetic_energy": "Hf 45%, O 35%"}, {"frequency_cm-1": 172, "symmetry": "Eu (⊥ c)", "relative_intensity": 3, "raman_active": false, "kinetic_energy": "Ca 79%, O 20%"}, {"frequency_cm-1": 173, "symmetry": "A2u (∥ c)", "relative_intensity": 5, "raman_active": false, "kinetic_energy": "Ca 52%, O 45%"}, {"frequency_cm-1": 177, "symmetry": "Eg", "relative_intensity": null, "raman_active": true, "kinetic_energy": "Hf 46%, O 29%, Ir 25%"}, {"frequency_cm-1": 194, "symmetry": "Eu (⊥ c)", "relative_intensity": 4, "raman_active": false, "kinetic_energy": "Ca 87%"}, {"frequency_cm-1": 226, "symmetry": "Eu (⊥ c)", "relative_intensity": 21, "raman_active": false, "kinetic_energy": "O 62%, Ca 17%"}, {"frequency_cm-1": 239, "symmetry": "Eg", "relative_intensity": null, "raman_active": true, "kinetic_energy": "O 90%"}, {"frequency_cm-1": 256, "symmetry": "A1u", "relative_intensity": null, "raman_active": false, "kinetic_energy": "Ca 97%"}, {"frequency_cm-1": 262, "symmetry": "A2g", "relative_intensity": null, "raman_active": false, "kinetic_energy": "O 91%"}, {"frequency_cm-1": 263, "symmetry": "A2u (∥ c)", "relative_intensity": 2, "raman_active": false, "kinetic_energy": "O 47%, Ca 40%"}, {"frequency_cm-1": 305, "symmetry": "Eu (⊥ c)", "relative_intensity": 22, "raman_active": false, "kinetic_energy": "O 74%, Ir 23%"}, {"frequency_cm-1": 306, "symmetry": "A1u", "relative_intensity": null, "raman_active": false, "kinetic_energy": "O 99%"}, {"frequency_cm-1": 316, "symmetry": "Eg", "relative_intensity": null, "raman_active": true, "kinetic_energy": "O 78%, Ir 22%"}, {"frequency_cm-1": 329, "symmetry": "A1g", "relative_intensity": null, "raman_active": true, "kinetic_energy": "O 100%"}, {"frequency_cm-1": 422, "symmetry": "Eu (⊥ c)", "relative_intensity": 100, "raman_active": false, "kinetic_energy": "O 91%"}, {"frequency_cm-1": 433, "symmetry": "Eg", "relative_intensity": null, "raman_active": true, "kinetic_energy": "O 94%"}, {"frequency_cm-1": 441, "symmetry": "A2g", "relative_intensity": null, "raman_active": false, "kinetic_energy": "O 97%"}, {"frequency_cm-1": 448, "symmetry": "A2u (∥ c)", "relative_intensity": 1, "raman_active": false, "kinetic_energy": "O 95%"}, {"frequency_cm-1": 496, "symmetry": "Eg", "relative_intensity": null, "raman_active": true, "kinetic_energy": "O 100%"}, {"frequency_cm-1": 499, "symmetry": "Eu (⊥ c)", "relative_intensity": 4, "raman_active": false, "kinetic_energy": "O 100%"}, {"frequency_cm-1": 563, "symmetry": "Eu (⊥ c)", "relative_intensity": 8, "raman_active": false, "kinetic_energy": "O 98%", "motion": "stretches Ir–O"}, {"frequency_cm-1": 569, "symmetry": "A2u (∥ c)", "relative_intensity": 23, "raman_active": false, "kinetic_energy": "O 86%", "motion": "stretches Ir–O"}, {"frequency_cm-1": 570, "symmetry": "Eg", "relative_intensity": null, "raman_active": true, "kinetic_energy": "O 97%", "motion": "stretches Ir–O"}, {"frequency_cm-1": 600, "symmetry": "Eu (⊥ c)", "relative_intensity": 14, "raman_active": false, "kinetic_energy": "O 95%", "motion": "stretches Ir–O"}, {"frequency_cm-1": 608, "symmetry": "Eg", "relative_intensity": null, "raman_active": true, "kinetic_energy": "O 95%", "motion": "stretches Ir–O"}, {"frequency_cm-1": 636, "symmetry": "A1g", "relative_intensity": null, "raman_active": true, "kinetic_energy": "O 100%"}, {"frequency_cm-1": 637, "symmetry": "A1u", "relative_intensity": null, "raman_active": false, "kinetic_energy": "O 98%"}, {"frequency_cm-1": 674, "symmetry": "A2g", "relative_intensity": null, "raman_active": false, "kinetic_energy": "O 87%", "motion": "stretches Ir–O"}, {"frequency_cm-1": 699, "symmetry": "A1u", "relative_intensity": null, "raman_active": false, "kinetic_energy": "O 100%", "motion": "stretches Ir–O"}, {"frequency_cm-1": 705, "symmetry": "A1g", "relative_intensity": null, "raman_active": true, "kinetic_energy": "O 100%", "motion": "stretches Ir–O"}]}, "ground_state": {"method": "r²SCAN", "program": "dft", "energy_above_hull_meV_per_atom": 69, "magnetic_order": "antiferromagnetic", "kind_of_order_is_decided_in_this_method": false}, "notes_on_the_results": {"notes": ["The Born charges, as means over directions and each element's atoms, are 2.94 for Ca, 5.32 for Hf, 6.30 for Ir and −2.43 for O. A line's dipole needn't follow from the mean Born charges, since their principal values run from 1.48 to 7.23 for Hf, from 4.23 to 7.33 for Ir and from −4.28 to −0.96 for O.", "The remaining notes are on the crystal's structure and ground state.", "The magnetic order is undecided, since the states that were compared may fill their orbitals differently.", "The ground state's band edges weren't searched for again with spin–orbit coupling, so its gap with that may be too wide.", "Without a U, the gap in r²SCAN of a compound with moments on an open d shell can be several times too narrow."]}, "run_times": {"this_property": ["r²SCAN finite-difference Γ-point phonons with their ground state (36 atoms, 54 k-points, spin-polarised): 31 min on 16 vCPUs (Intel Xeon).", "r²SCAN single point with Berry-phase polarisation, 28 runs (36 atoms, 112 k-points, spin-polarised): 30 s to 4.2 min each on 16 vCPUs, summing to 76 min.", "HSE06 single point (36 atoms, 16 k-points, spin-polarised): 2.6 min on 16 vCPUs (Intel Xeon).", "HSE06 DFPT permittivity and Born charges with their ground state (36 atoms, 16 k-points, further k-points of its own for the field's response, spin-polarised): 39 min on 32 vCPUs (Intel Xeon).", "Together these used 50 vCPU-hours."]}}